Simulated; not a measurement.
{"formula": "Al8SbAs7", "space_group": "F-43m", "property": "a dopant's or impurity's charge states, levels and formation energy", "of": {"defect": "Sn on Al's site", "site": ["Al", "16e", 0.6246, 0.6246, 0.6246]}, "series": ["Guests on Al's site in Al8SbAs7 (F-43m)", "Sn on Al's site in different crystals"], "results": {"r²SCAN": {"method": {"name": "r²SCAN supercell at one k-point, searched from several starting structures in PBEsol, corrected for its size, and set against HSE06's band edges, with the energies of the states that are stable or nearly so from a larger supercell of 128 atoms at four k-points", "program": "VASP 6.6.1 for the supercells and the alignment of the band edges, and our DFT code for the host's permittivities, gap in HSE06 and competing phases, with our own scripts for the search, the relaxations and the size correction", "known_error": "As it's run here, 16 levels of single donors were 0.12 eV from measured ones on average, or 39% of their mean depth. It gave no value for 4 more, which may be the harder ones. The tests of the method as it's run here weren't blind: the calculation, and our rules for which values count, were refined after results on those cases had been seen, though nothing was fitted to them. With earlier builds and no larger supercell, a blind test missed our pass mark on 20 donors, whose depths were 0.15 eV from measured ones on average (75% of the mean depth). Formation energies were checked only for 8 interstitial 3d metals in Si, and were 0.43 eV (16%) from measured ones on average, and mostly too low.", "formation_energies": "They are VASP's, all shifted by under 0.01 eV, which is our DFT code's difference from it on single points at a charge of +1, each with its own elements. That is because VASP's PAW files here are lighter."}, "values": {"host_band_gap_in_HSE06_eV": 1.65, "stable_charges": [1, 0], "further_charges_may_be_stable": true, "transition_levels": [{"charges": "+1/0", "above_valence_band_eV": null, "below_conduction_band_eV": null}], "formation_energy_with_fermi_level_at_valence_band_top_eV": {"+1": -0.14, "0": null, "-1": 3.38}, "formation_energy_with_fermi_level_in_mid_gap_eV": 0.68, "growth_for_these_energies": {"favours_the_defect": "most", "chemical_potentials_from_elements_at_0_K_eV": {"Sn": -0.04, "Al": -0.54}, "in_equilibrium_with": ["the phases into which the crystal would decompose, in its place", "solid SnSb (structure by analogy)", "solid AlSb from the Materials Project"]}, "unpaired_electrons": {"+1": 0, "0": 1}}, "bader_charges": {"method": "Bader's partition of r²SCAN's density in our DFT code, on VASP's structures and spins, in units of e. They are usually much smaller than formal charges.", "by_the_cell's_charge": {"+1": {"guest": 0.87, "atom_that_it_replaces": 2.09, "nearest_neighbours": [{"element": "As", "count": 4, "mean_charge": -1.65, "in_the_perfect_crystal": -2.09}]}}}, "second_code": {"method": "Our DFT code repeated the stable states in r²SCAN as single points on VASP's structures and spins, with its own PAW files and its own energies of the elements. It then searched each for a lower electronic state, with the spin free and the atoms held. The structures, the band edges, any change in a larger supercell and any hydrogen-like estimate are taken from the first calculation, so those aren't checked. For a localised carrier only the closed shell at its structure was repeated, since its energy is taken from that.", "formation_energy_from_the_elements_in_mid_gap": {"VASP_eV": 1.19, "dft_eV": 1.19, "difference_as_percent": -0.2}, "search_by_charge": {"+1": "It found no state more than 0.05 eV lower."}}}, "HSE06": {"method": {"name": "HSE06 supercell at one k-point, with the atoms relaxed from where r²SCAN left them after a search in PBEsol, and corrected for its size, with r²SCAN's changes of energy in a larger supercell of 128 atoms at four k-points", "program": "Our DFT code, after the semilocal runs in VASP 6.6.1, with our own scripts for the search, the relaxations and the size correction", "known_error": "As it's run here, 19 levels of single donors were 0.10 eV from measured ones on average, or 32% of their mean depth. It gave no value for 1 more, which may be the harder ones. The tests of the method as it's run here weren't blind: the calculation, and our rules for which values count, were refined after results on those cases had been seen, though nothing was fitted to them. With an earlier build of VASP, no larger supercell and the atoms held, a blind test missed our pass mark on 20 donors, whose depths were 0.13 eV from measured ones on average (59% of the mean depth)."}, "values": {"host_band_gap_eV": 1.66, "stable_charges": [1, 0], "further_charges_may_be_stable": true, "transition_levels": [{"charges": "+1/0", "above_valence_band_eV": 1.62, "below_conduction_band_eV": 0.05}]}}, "DD-RSH-CAM": {"method": {"name": "DD-RSH-CAM supercell at one k-point, with the atoms relaxed from where r²SCAN left them after a search in PBEsol, and corrected for its size, with r²SCAN's changes of energy in a larger supercell of 128 atoms at four k-points", "program": "Our DFT code, after the semilocal runs in VASP 6.6.1, with our own scripts for the search, the relaxations and the size correction", "known_error": "As it's run here, 20 levels of single donors were 0.15 eV from measured ones on average, or 50% of their mean depth, and mostly too deep. The tests of the method as it's run here weren't blind: the calculation, and our rules for which values count, were refined after results on those cases had been seen, though nothing was fitted to them. With an earlier build of VASP, no larger supercell and the atoms held, a blind test missed our pass mark on 17 donors, whose depths were 0.19 eV from measured ones on average (79% of the mean depth)."}, "values": {"host_band_gap_eV": 1.78, "stable_charges": [1, 0], "further_charges_may_be_stable": true, "transition_levels": [{"charges": "+1/0", "above_valence_band_eV": 1.69, "below_conduction_band_eV": 0.1}]}}}, "formation_energy_from_the_elements_in_mid_gap": {"about": "The guest comes from its element at 0 K, and any atom that it replaces returns to its own, so no compound limits their chemical potentials. The Fermi level is in the middle of HSE06's gap, and each method has its own lowest charge there. The elements have r²SCAN's structures and magnetic orders in each method, but for weak moments and moves worth under 0.05 eV, and any change that r²SCAN found in a larger supercell is added in each. Unless it's noted otherwise, the r²SCAN and rev-vdW-DF2 values are VASP's, shifted by our DFT code's difference from it on single points in r²SCAN. The HSE06 value comes from the same code and supercells as its levels, with no dispersion forces. The rev-vdW-DF2 value comes from single points in VASP on r²SCAN's structures and spins, at each charge within 0.5 eV of the lowest in r²SCAN. HSE06's and rev-vdW-DF2's formation energies haven't been checked against measurements.", "r²SCAN": {"program": "VASP, shifted towards our DFT code", "charge": 1, "energy_eV": 1.19}, "HSE06": {"program": "our DFT code", "charge": 1, "energy_eV": 1.21, "by_charge_with_fermi_level_at_valence_band_top_eV": {"+1": 0.38, "0": 2.0}}, "rev-vdW-DF2": {"program": "VASP, shifted towards our DFT code", "charge": 1, "energy_eV": 1.17}, "agreement": {"on_the_sign": "they agree", "spread_eV": 0.04, "spread_as_percent_of_the_mean_size": 3}}, "explaining_quantities": {"about": "These are for the first supercell, and the charges that came out stable, except those whose energy is only an estimate. Each functional relaxes from the last one's structure, and stops once it's predicted to gain under 8 meV more (16 in r²SCAN, after its first step), so distances may be a few hundredths of an Å off its own minimum, or still the last one's. One k-point can split bonds that should be equal, by as much as 6% for a soft centre in a narrow gap, and so a splitting of that size doesn't show a real distortion. A guest's move off its site may be false too. Orbitals are Kohn–Sham ones at the supercell's one k-point, which misses the band edges, and count from that functional's own valence-band top with no correction for the cell's charge, so they aren't transition levels. The nearest atoms needn't all be bonded.", "host_band_edges_on_r²SCAN's_structure_with_the_mean_potentials_aligned": {"r²SCAN": {"valence_band_top_eV": 0.0, "conduction_band_bottom_eV": 1.37}, "HSE06": {"conduction_band_bottom_eV": 1.4}}, "host_static_permittivity_in_r²SCAN_principal_values": [10.5, 10.5, 10.5], "r²SCAN": {"moments_and_shares": "within VASP's atomic spheres", "nearest_atoms_of_the_replaced_atom_Å": {"As": [2.48, 2.48, 2.48, 2.49]}, "by_charge": {"+1": {"no_atom_moved_in_this_functional": true, "nearest_atoms_Å": {"As": [2.62, 2.63, 2.63, 2.63]}, "guest_off_its_site_Å": 0.03, "largest_move_of_a_host_atom_Å": 0.17, "the_cell's_moment_μB": 0, "highest_filled_orbital": {"eV": -0.2, "percent_on_the_guest": 0}, "lowest_empty_orbital": {"eV": 1.62, "percent_on_the_guest": 31}}, "0": {"is_settled": false, "nearest_atoms_Å": {"As": [2.69, 2.7, 2.69, 2.7]}, "guest_off_its_site_Å": 0.14, "largest_move_of_a_host_atom_Å": 0.26, "percent_of_the_trapped_carrier_on_the_guest": 32}}}, "HSE06": {"moments_and_shares": "Hirshfeld's and Voronoi's, in our DFT code", "nearest_atoms_of_the_replaced_atom_Å": {"As": [2.48, 2.49, 2.49, 2.49]}, "by_charge": {"+1": {"nearest_atoms_Å": {"As": [2.61, 2.61, 2.61, 2.62]}, "guest_off_its_site_Å": 0.02, "largest_move_of_a_host_atom_Å": 0.15, "the_cell's_moment_μB": 0, "highest_filled_orbital": {"eV": -0.21, "percent_on_the_guest": 0}, "lowest_empty_orbital": {"eV": 2.02, "percent_on_the_guest": 10}}, "0": {"nearest_atoms_Å": {"As": [2.68, 2.68, 2.68, 2.69]}, "guest_off_its_site_Å": 0.14, "largest_move_of_a_host_atom_Å": 0.24, "the_cell's_moment_μB": 1, "moment_on_the_guest_μB": 0.16, "highest_filled_orbital": {"eV": 1.48, "percent_on_the_guest": 17}, "lowest_empty_orbital": {"eV": 2.02, "percent_on_the_guest": 11}}}}, "DD-RSH-CAM": {"moments_and_shares": "Hirshfeld's and Voronoi's, in our DFT code", "nearest_atoms_of_the_replaced_atom_Å": {"As": [2.48, 2.49, 2.49, 2.49]}, "by_charge": {"+1": {"nearest_atoms_Å": {"As": [2.61, 2.62, 2.61, 2.62]}, "guest_off_its_site_Å": 0.02, "largest_move_of_a_host_atom_Å": 0.15, "the_cell's_moment_μB": 0, "highest_filled_orbital": {"eV": -0.22, "percent_on_the_guest": 0}, "lowest_empty_orbital": {"eV": 2.15, "percent_on_the_guest": 7}}, "0": {"nearest_atoms_Å": {"As": [2.67, 2.67, 2.67, 2.69]}, "guest_off_its_site_Å": 0.15, "largest_move_of_a_host_atom_Å": 0.24, "the_cell's_moment_μB": 1, "moment_on_the_guest_μB": 0.16, "highest_filled_orbital": {"eV": 1.47, "percent_on_the_guest": 16}, "lowest_empty_orbital": {"eV": 2.15, "percent_on_the_guest": 9}}}}}, "structure": {"host": {"relaxed_in": "r²SCAN", "relaxed_by": "our DFT code", "cell": {"a": 11.485}, "sites": [["Al", "16e", 0.13, 0.13, 0.13], ["Al", "16e", 0.6246, 0.6246, 0.6246], ["Sb", "4a", 0, 0, 0], ["As", "4b", 0.5, 0.5, 0.5], ["As", "24g", 0.5005, 0.25, 0.25]], "starting_structure": "an ordered model of a disordered alloy, made by putting other elements into a structure from the Materials Project or the Crystallography Open Database and relaxing it with the learned potential PET-OMat"}, "defect_in_r²SCAN": {"supercell_vectors_Å": [[0.0, 11.485, 0.0], [-11.485, 0.0, 0.0], [0.0, 0.0, 11.485]], "the_16_nearest_atoms_from_the_guest_by_charge_Å": {"+1": [["As", -1.53, -1.53, -1.48], ["As", -1.53, 1.49, 1.54], ["As", 1.49, -1.53, 1.54], ["As", 1.52, 1.52, -1.51], ["Al", -2.91, 0.0, -2.88], ["Al", 2.83, 0.02, -2.96], ["Al", 0.0, -2.91, -2.88], ["Al", 0.02, 2.84, -2.96], ["Al", 2.9, 2.9, 0.04], ["Al", -2.98, 2.82, 0.05], ["Al", 2.83, -2.98, 0.05], ["Al", 2.89, 0.0, 2.92], ["Al", 0.0, 2.89, 2.92], ["Al", -2.92, -2.92, 0.05], ["Al", 0.01, -2.98, 2.86], ["Al", -2.99, 0.01, 2.86]], "0, not settled": [["As", -1.48, -1.48, -1.68], ["As", -1.48, 1.69, 1.49], ["As", 1.69, -1.48, 1.49], ["As", 1.56, 1.56, -1.55], ["Al", -2.82, -2.82, -0.1], ["Al", 0.15, -2.89, 2.77], ["Al", -2.89, 0.15, 2.77], ["Al", 0.08, -2.83, -3.0], ["Al", -2.83, 0.08, -3.0], ["Al", -2.9, 2.95, -0.03], ["Al", 2.95, -2.9, -0.03], ["Al", 0.08, 3.01, 2.84], ["Al", 3.01, 0.08, 2.84], ["Al", 0.12, 2.9, -3.02], ["Al", 2.9, 0.12, -3.02], ["Al", 2.96, 2.96, -0.07]]}}}, "notes": {"on all the methods": ["Charges from +1 to −1 were calculated, in a supercell of 64 atoms whose images lie 11.5 Å apart. There, at one mean-value k-point, away from Γ, VASP relaxed 46 defect structures with PBEsol, and then, with r²SCAN, the best at each charge that the defect held. A relaxation stops, often at its first step in the second functional, once it is predicted to gain under 4 meV more in the first or 8 meV in the second (16 after its first step), and that gain is counted. One that runs out of steps may have up to 50 meV left. The size correction (after Kumagai and Oba) uses a static permittivity of 10.5. Of the structures in PBEsol, 20 began from random distortions on the reported site, at charges of +1, 0 and −1. Where PBEsol left other forms near the best there, the lowest few were relaxed in r²SCAN too. Last, three in PBEsol began from the best structure of a nearby charge. That stage found no clearly lower state that is counted. Each of two sites of Al had its own search through the charges. The numbers here are for the site Al2, on which the defect costs least in r²SCAN, to within 0.05 eV, at a charge of 0.", "The levels on the other site are only for information, and are from r²SCAN's energies in the first supercell, counted from HSE06's valence-band top. On Al1 it costs 0.09 eV less in mid-gap, and has (+1/0) shallow, about 0.034 eV from the conduction-band bottom by a hydrogen-like model.", "Only the nearest neighbours are listed, so longer bonds may be left out.", "An element's sites are numbered in the order in which the structure lists them.", "Every value leaves out spin–orbit coupling, which in r²SCAN narrows the host's gap by 0.13 eV (9%).", "The host was relaxed with its symmetry kept. On a coarser k-mesh that both codes took, VASP's gap with the supercell's PAW files differs from our DFT code's in HSE06 by +0.020 eV (+1.2%), and in DD-RSH-CAM by +0.085 eV (+4.8%). The conduction-band bottom is set by our DFT code's gap, so depths below it from VASP's cells would change by as much against VASP's own.", "DD-RSH-CAM's share of exact exchange comes from the electronic permittivity in r²SCAN, and wasn't made self-consistent. Fitted to the screening in the random-phase approximation on r²SCAN's bands, its inverse range is 1.18 Å⁻¹.", "The search can still miss a lower structure. In 91 settled defects of a random sample, twelve further random starting structures at each charge that they held lowered the least energy at some Fermi level by over 0.1 eV in 11, in r²SCAN's first supercell. The median of those falls was 0.4 eV (17% of the gap), and the largest 1.9 eV. Counting unstable charges too, 27 of 424 states fell by over 0.1 eV. This record's values include no such further random structures.", "To scale any error here, 0.1 eV is 6% of this crystal's gap in HSE06. The tests and other runs of ours that the methods' notes cite mostly used earlier builds of the programs."], "on r²SCAN": ["Aligned by the mean electrostatic potential, HSE06's valence-band top lies 0.25 eV below r²SCAN's, and its conduction-band bottom 0.03 eV above r²SCAN's, whose gap is 1.37 eV with the supercell's settings. Unless it is said below, a deep level stays put while those edges move, so its depth changes by that edge's shift.", "With r²SCAN, VASP also relaxed the states that are stable or nearly so in a larger supercell, of 128 atoms whose images lie 16.2 Å apart, and corrected them likewise. That changed their energies by 0.00 eV at +1, +0.05 eV at 0 and −0.05 eV at 0 with the electron trapped. In that cell they and the perfect crystal were last relaxed with four k-points in place of one, which by itself changed their energies by up to 0.02 eV, except that a state with a trapped or a widely spread carrier kept one, and takes that change from a state without it. The results include those changes, while the structures and the relaxation that follows a capture are the first cell's. Any other charge takes the change of the nearest one that was repeated without a trapped carrier. Counting from the valence-band top, the first cell alone gave (+1/0) at 1.47 eV. Not all of that is settled.", "It isn't known whether the defect can turn negative.", "At a charge of +1, it has 4 As at 2.63 Å, where Al had 4 As at 2.48 Å. At a charge of 0 the defect has the localised electron. 32% of its orbital is on one Sn, with 42% in all on three As nearby. The Sn's 4 bonds to As, of 2.63 Å, lengthen by 0.07 Å.", "At a charge of −1 it or the atoms near it can rearrange, but the best such structure that was found misses being stable by 0.45 eV where it comes nearest: it has 4 As at 2.72 to 2.95 Å, where Al had 4 As at 2.48 Å, and lies 0.7 Å off the site.", "These energies put the crystal 20 meV per atom above its competing phases of other formulas, which is within the functional's error, so it is taken as level with them, which narrows the chemical potentials' range or fixes them.", "The following capture's numbers are only for information, and aren't settled, since the energy of one of its two charges isn't. At a charge of 0 the defect can capture a hole from the valence-band top, which frees 1.42 eV. The atoms then move, by 3.0 amu^½ Å in mass-weighted distance, and give 0.25 eV to phonons, so the emission peaks at 1.17 eV. Of that relaxation, 0.03 eV is the correction for the cell's size, mostly for the ions' polarisation beyond it. The motion and its forces are only those within the cell. By the forces that set off that motion, the phonons' mean energy is 28 meV, and so the Huang–Rhys factor is 9.1. That makes the band 0.20 eV wide at half its height in the cold, and 0.28 eV at 300 K. The two states' parabolas cross 1.3 eV up, which is the classical barrier to capture without light. Any error in HSE06's gap passes into these energies.", "At a charge of 0 the electron is loosely trapped. In our tests such ones came out up to 1.1 eV deeper than in HSE06, so that charge's energy and levels aren't settled.", "These numbers aren't settled, and are only for information. With the Fermi level at the valence-band top, the formation energy came out at 1.28 eV at a charge of 0. A localised carrier's energy is from an orbital of the distorted cell without it, and moves with its band edge from r²SCAN to HSE06. Counted from the valence-band top, the runs put the level (+1/0) at 1.42 eV.", "With the Fermi level less than 0.14 eV above the valence-band top its energy is below zero, so it would form until it had pushed the Fermi level back.", "The chemical potentials rest on energies at 0 K in r²SCAN, by our DFT code, of the elements, the host and any competing phases, each relaxed within its symmetry and searched for lower magnetic states in small cells. Those phases were picked from lists of known and predicted crystals by earlier calculations and learned potentials' estimates, so one may have been missed. Unmeasured cells that seem to be only the host with a little of the guest weren't counted.", "The formation energy depends only on the difference between the two chemical potentials, and other pairs may give the same."], "on HSE06": ["Our DFT code then relaxed the perfect cell and four of the defect's structures in HSE06, on the same lattice. The perfect cell's atoms moved by up to 0.01 Å, which gained 0.00 eV, and the defect's structures were given the same moves beforehand. The valence-band top and the gap of 1.66 eV are HSE06's by our DFT code for the crystal's own cell, whose atoms were relaxed likewise, but on a k-mesh and with its symmetry kept. That widened the gap by 0.01 eV.", "At each structure's end our DFT code searched for a lower electronic state, with the net spin free. The atoms were held in that search, so it can miss a state that is lower only once they have moved. For the states that count it found none more than 0.03 eV lower.", "With r²SCAN, VASP also relaxed the states that are stable or nearly so in a larger supercell, of 128 atoms whose images lie 16.2 Å apart, and corrected them likewise. That changed their energies by 0.00 eV at +1 and −0.05 eV at 0. In that cell they and the perfect crystal were last relaxed with four k-points in place of one, which by itself changed their energies by up to 0.02 eV, except that a state with a trapped or a widely spread carrier kept one, and takes that change from a state without it. HSE06 wasn't run in that cell, and its energies at those charges are given the same changes. Any other charge takes the change of the nearest one that was repeated without a trapped carrier. Where its own electron is spread and not trapped, that state takes the change of the one without it.", "As the Fermi level rises through the gap, the defect's charge goes from +1 to 0. (+1/0) lies 1.62 eV above the valence-band top and 0.05 eV below the conduction-band bottom. No negative state was found to be stable in the gap (but no starting structure put a second electron into the first one's distortion).", "Counting from the valence-band top, the study from r²SCAN's energies, in HSE06's gap of 1.65 eV on r²SCAN's structure, has (+1/0) at 1.42 eV. That study's energy at a charge of 0 isn't plain r²SCAN's, whose self-interaction tends to spread a carrier. The trapped electron's energy is taken from its orbital, as calculated in the same structure without that carrier. Not all of that study's levels are settled.", "At a charge of +1, it has 4 As at 2.61 Å, where Al had 4 As at 2.49 Å. At a charge of 0, with one unpaired electron and 53% of the atoms' spin on one Sn and three As, it has 4 As at 2.68 Å, where Al had 4 As at 2.49 Å.", "At a charge of −1 it can rearrange, but the best such structure that was found misses being stable by 0.24 eV where it comes nearest: it has 4 As at 2.72 to 2.93 Å, where Al had 4 As at 2.49 Å, and lies 0.7 Å off the site.", "The defect's own relaxation in HSE06 gained 0.01 eV at +1, 0.01 eV at 0 and 0.02 eV at −1."], "on DD-RSH-CAM": ["Our DFT code then relaxed the perfect cell and four of the defect's structures in DD-RSH-CAM, on the same lattice. The perfect cell's atoms moved by up to 0.01 Å, which gained 0.00 eV, and the defect's structures were given the same moves beforehand. The valence-band top and the gap of 1.78 eV are DD-RSH-CAM's by our DFT code for the crystal's own cell, whose atoms were relaxed likewise, but on a k-mesh and with its symmetry kept. That hardly changed the gap. DD-RSH-CAM's share of exact exchange falls from 100% at short range to 12% at long range, which is the inverse of the crystal's electronic permittivity, and is half way between at 0.4 Å.", "At each structure's end our DFT code searched for a lower electronic state, with the net spin free. The atoms were held in that search, so it can miss a state that is lower only once they have moved. For the states that count it found none more than 0.03 eV lower.", "With r²SCAN, VASP also relaxed the states that are stable or nearly so in a larger supercell, of 128 atoms whose images lie 16.2 Å apart, and corrected them likewise. That changed their energies by 0.00 eV at +1 and −0.05 eV at 0. In that cell they and the perfect crystal were last relaxed with four k-points in place of one, which by itself changed their energies by up to 0.02 eV, except that a state with a trapped or a widely spread carrier kept one, and takes that change from a state without it. DD-RSH-CAM wasn't run in that cell, and its energies at those charges are given the same changes. Any other charge takes the change of the nearest one that was repeated without a trapped carrier. Where its own electron is spread and not trapped, that state takes the change of the one without it.", "As the Fermi level rises through the gap, the defect's charge goes from +1 to 0. (+1/0) lies 1.69 eV above the valence-band top and 0.10 eV below the conduction-band bottom. No negative state was found to be stable in the gap (but no starting structure put a second electron into the first one's distortion).", "Counting from the valence-band top, the study from r²SCAN's energies, in HSE06's gap of 1.7 eV, has (+1/0) at 1.42 eV. That puts (+1/0) 0.23 eV below HSE06's conduction-band bottom. That study's energy at a charge of 0 isn't plain r²SCAN's, whose self-interaction tends to spread a carrier. The trapped electron's energy is taken from its orbital, as calculated in the same structure without that carrier. Not all of that study's levels are settled.", "At a charge of +1, it has 4 As at 2.62 Å, where Al had 4 As at 2.48 Å. At a charge of 0, with one unpaired electron and 50% of the atoms' spin on one Sn and three As, it has 4 As at 2.68 Å, where Al had 4 As at 2.48 Å.", "At a charge of −1 it can rearrange, but the best such structure that was found misses being stable by 0.18 eV where it comes nearest: it has 4 As at 2.71 to 2.92 Å, where Al had 4 As at 2.48 Å, and lies 0.7 Å off the site.", "The defect's own relaxation in DD-RSH-CAM gained 0.01 eV at +1, 0.01 eV at 0 and 0.02 eV at −1."]}, "run_times": ["HSE06 single point, with a search for lower states, in our DFT code (64 atoms): 121 s on 8 vCPUs (AMD EPYC).", "HSE06 relaxation, with a search for lower states, in our DFT code, 5 runs (64 atoms): 130 to 463 s each on 8 vCPUs (AMD EPYC, Intel Xeon).", "HSE06 band edges of the host in our DFT code (16 atoms): 17 s on 16 vCPUs (AMD EPYC).", "HSE06 relaxation of the host's own cell in our DFT code (16 atoms): 30 s on 8 vCPUs (AMD EPYC).", "HSE06 band edges of the host in our DFT code (16 atoms): 30 s on 8 vCPUs (AMD EPYC).", "DD-RSH-CAM single point, with a search for lower states, in our DFT code (64 atoms): 166 s on 8 vCPUs (AMD EPYC).", "DD-RSH-CAM relaxation, with a search for lower states, in our DFT code, 5 runs (64 atoms): 114 to 569 s each on 8 vCPUs (AMD EPYC).", "DD-RSH-CAM band edges of the host in our DFT code (16 atoms): 21 s on 16 vCPUs (AMD EPYC).", "DD-RSH-CAM relaxation of the host's own cell in our DFT code (16 atoms): 45 s on 8 vCPUs (AMD EPYC).", "HSE06 single point of a reference in our DFT code, 2 runs (1 to 2 atoms): 11 to 12 s each on 8 vCPUs (AMD EPYC).", "r²SCAN single point, with a search for lower states, in our DFT code, 3 runs (64 atoms): 60 to 166 s each on 8 vCPUs (Intel Xeon).", "r²SCAN single point of a reference in our DFT code, 2 runs (1 to 2 atoms): 2 to 3 s each on 8 vCPUs (AMD EPYC)."]}